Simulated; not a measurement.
{"material": "amorphous As₁₈Se₈₂", "nominal_atomic_percent": {"As": 18.0, "Se": 82.0}, "how_its_cells_were_made": "A learned potential (a NEP) cooled 6 melts of about 100 atoms (starting temperature 1200 K) at 0.7 K/ps, under 0.3 GPa, and another, PET-MAD, annealed them. VASP, in r²SCAN+rVV10 without spin, then relaxed each glass's atoms and volume at 0 K. The melts were cooled under a load, which was chosen to bring six trial glasses near their measured densities. So fast a quench leaves more disorder than a real glass has, and the composition may really crystallise or unmix.", "cell": "Number 2 of 6. One cell's values scatter about the glass's.", "atoms_in_the_cell": {"As": 18, "Se": 82}, "structure": {"method": "A learned potential's quench, last relaxed in r²SCAN+rVV10 by our DFT code.", "cubic_cell_side_angstrom": 14.55, "positions_angstrom": {"As": [[0.28, 0.67, 8.34], [12.4, 7.16, 4.7], [9.77, 1.51, 7.8], [13.11, 12.53, 10.32], [11.61, 0.44, 14.08], [10.87, 6.58, 10.65], [8.7, 11.97, 2.64], [7.07, 5.38, 5.61], [0.78, 10.64, 14.51], [2.69, 4.95, 12.17], [9.21, 9.17, 11.95], [6.01, 8.49, 6.41], [3.79, 8.15, 11.96], [13.3, 2.1, 11.52], [1.01, 6.06, 5.96], [7.65, 2.11, 12.2], [8.65, 2.34, 4.67], [0.45, 13.78, 13.44]], "Se": [[7.56, 1.87, 0.02], [4.59, 0.8, 6.26], [9.87, 5.6, 8.69], [2.71, 10.15, 11.13], [4.03, 2.31, 13.64], [10.39, 4.5, 11.84], [4.09, 6.58, 0.85], [5.92, 11.29, 9.86], [2.34, 6.75, 10.63], [11.12, 10.26, 6.41], [12.53, 4.14, 12.71], [0.42, 9.23, 9.09], [1.1, 12.41, 3.08], [8.39, 9.12, 8.41], [14.25, 8.63, 13.74], [2.24, 4.05, 5.34], [2.42, 0.55, 5.36], [2.36, 5.0, 1.09], [8.36, 5.14, 1.35], [3.13, 10.16, 0.35], [12.36, 5.71, 1.2], [3.52, 8.55, 2.01], [11.25, 0.82, 11.74], [11.78, 3.62, 2.0], [7.62, 2.18, 6.86], [10.75, 12.44, 5.56], [4.42, 4.11, 8.05], [1.25, 13.64, 6.76], [3.81, 4.96, 3.82], [3.72, 11.3, 6.79], [6.41, 12.37, 2.07], [8.3, 8.7, 1.05], [0.7, 13.28, 11.07], [3.91, 0.25, 2.25], [6.17, 5.71, 11.18], [4.42, 11.66, 11.63], [13.25, 6.22, 10.44], [0.94, 5.38, 13.79], [14.37, 10.67, 2.16], [10.93, 10.39, 13.11], [9.65, 14.12, 2.19], [8.48, 12.45, 4.99], [6.53, 3.95, 0.45], [2.49, 7.88, 5.61], [5.83, 3.89, 4.09], [13.33, 0.81, 3.52], [6.48, 4.69, 9.09], [14.04, 11.28, 8.45], [0.03, 6.68, 3.84], [6.66, 7.4, 4.37], [13.7, 3.07, 3.39], [7.35, 0.11, 9.48], [0.52, 14.43, 2.09], [12.69, 14.16, 8.53], [4.14, 1.78, 8.36], [1.79, 3.2, 10.73], [14.54, 1.61, 13.54], [10.71, 1.46, 5.55], [9.83, 10.28, 9.91], [11.33, 7.37, 2.52], [4.03, 7.5, 7.36], [5.84, 7.98, 10.6], [7.92, 14.3, 11.77], [9.7, 7.52, 7.3], [9.22, 4.71, 4.72], [6.11, 14.55, 3.03], [13.01, 9.44, 5.26], [13.46, 3.85, 8.36], [5.09, 10.35, 5.17], [13.89, 2.18, 6.73], [1.18, 4.36, 8.78], [6.55, 9.65, 14.39], [3.85, 0.07, 14.48], [5.13, 12.66, 8.11], [12.81, 12.91, 13.9], [9.52, 13.78, 14.41], [5.21, 2.14, 11.66], [13.37, 7.59, 8.49], [9.11, 13.75, 8.23], [12.94, 9.67, 12.09], [8.9, 6.8, 14.34], [7.76, 10.91, 12.79]]}}, "density": {"method": "The volume that VASP's r²SCAN+rVV10 gave after the learned potential's quench.", "known_error": "It was about 4% under the measured density in 32 chalcogenide glasses and films.", "g_per_cm3": 4.22}, "thermal_conductivity": {"method": "Calculated by the harmonic theory of Allen and Feldman, in r²SCAN+rVV10 without spin, by our plane-wave PAW DFT code. That relaxed the cell's atoms again at its volume, to 0.003 eV/Å, and found its force constants by perturbation theory, at 300 eV and Γ. They were interpolated to 4×4×4 wavevectors, with the long-ranged forces of the Born charges. A mode's diffusivity sums its couplings to the others by the heat flux, and we gave that sum's delta function a Gaussian's standard deviation of 0.34 meV, which is four spacings of the lower half of the modes. The modes have Bose–Einstein statistics, and the structure is frozen at every temperature. Anharmonicity, the long free paths of sound waves, any electrons' heat and a film's interfaces are left out.", "known_error": "It usually reads low, and it failed its check on changes. For about 35 chalcogenide glasses and films at room temperature, it gave a median of about 0.75 of the measured value, and 0.6 to 1.15 for eight in ten. Most bulk selenides read about 0.7, as did Ge₂Sb₂Te₅, the best-measured film, while one laboratory's films and two Te-rich glasses mostly read high. It followed the changes among bulk Ge–Ga–Se glasses, but among like tellurides it did worse than assuming none. Other temperatures are unchecked, and many such glasses soften or crystallise below 600 K.", "at_300_k_w_per_m_k": 0.135, "along_x_y_and_z_at_300_k_w_per_m_k": [0.128, 0.155, 0.121], "by_temperature_w_per_m_k": {"100 K": 0.124, "150 K": 0.13, "200 K": 0.133, "250 K": 0.134, "300 K": 0.135, "400 K": 0.136, "500 K": 0.136, "600 K": 0.136}}, "dielectric_response": {"method": "Perturbation theory in r²SCAN+rVV10 by our DFT code, on one shifted k-point, with the ions' part from the harmonic modes at Γ. One soft mode can dominate that part in a cell.", "known_error": "These weren't checked against measurements, and defect levels in a quenched cell's gap can inflate them. In 99 chalcogenide cells the electronic constant was a median 6% above that of a method in VASP, and the static one 9%.", "electronic_dielectric_constant": 7.24, "static_dielectric_constant": 8.76, "mean_born_charges_e": {"As": 1.46, "Se": -0.32}}, "run_times": ["r²SCAN+rVV10 relaxation, perturbation theory with a field and Allen–Feldman sums in our DFT code (100 atoms): 999 s on 16 vCPUs (AMD EPYC)."]}